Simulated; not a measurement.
{"formula": "AgSnO(PO4)", "space_group": "C2/c", "property": "elastic stiffness", "method": {"name": "r²SCAN, from the stresses under strains of about 1% with the atoms relaxed, at 0 K", "program": "dft", "known_error": "In our tests of r²SCAN on semiconductors and insulators without moments, the bulk modulus was typically 6% from the measured one (167 crystals), and the shear modulus 4%, mostly too high (57)."}, "notes": ["The constants are the independent ones, in Voigt's notation, with x along a and y in the plane of a and b.", "The values leave out spin–orbit coupling.", "The remaining notes are on the crystal's structure and ground state.", "r²SCAN puts Cu's and Ag's filled d levels too high, so such a compound's gap is typically 0.8 to 1.5 eV too narrow, and can close."], "caution": "Some of these results are doubtful; see the notes after them.", "values": {"bulk_modulus_GPa": null, "shear_modulus_GPa": null, "young_modulus_GPa": null, "poisson_ratio": null, "elastically_stable": null, "elastic_constants_GPa": {"C11": 135, "C12": 80.7, "C13": 62.5, "C22": 276, "C23": 94.6, "C33": 193, "C44": 3.4, "C55": 76.3, "C66": 36.6, "C15": 24.0, "C25": -0.9, "C35": -28.7, "C46": 11.0}, "density_g_per_cm3": 5.64}, "structure": {"cell": {"a": 6.944, "b": 8.795, "c": 7.253, "beta": 116.1}, "sites": [["Ag", "4e", 0, 0.3363, 0.25], ["Sn", "4a", 0, 0, 0], ["P", "4e", 0, 0.6818, 0.25], ["O", "4e", 0, 0.0827, 0.25], ["O", "8f", 0.0905, 0.2173, 0.6317], ["O", "8f", 0.1779, 0.4233, 0.9006]], "relaxed_in": "r²SCAN", "starting_structure": "a calculated one from the Alexandria database"}, "ground_state": {"method": "r²SCAN", "program": "dft", "energy_above_hull_meV_per_atom": 30, "magnetic_order": "none"}, "notes_on_the_results": {"notes": ["Hill's mean would give a bulk modulus of 113 GPa and a shear modulus of 24.1 GPa. Those may be far off, and don't count as results, since a strain in the proportions ε₄ = 1, ε₆ = −0.3 costs too little to tell whether the crystal is mechanically stable."]}, "run_times": {"this_property": ["r²SCAN relaxation in a fixed cell for the elastic constants, 9 runs (16 atoms, 100 k-points): from 6 s (2 steps) to 54 s (7 steps) on 16 vCPUs, summing to 3.1 min."]}}